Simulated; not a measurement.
{"material": "amorphous SiO₂/largely crystalline HfO₂ with an oxide layer of 50% In and 50% Sc", "family": "dipole layers between amorphous silica and largely crystalline hafnia", "design": {"dopant": "In", "codopant": "Sc", "share": 50}, "added_cations_1e14_per_cm2": {"In": 3.63, "Sc": 3.63}, "method": "Learned potentials made this structure. NEP89 quenched the two films, and PET-MAD relaxed them, and then, with every mass set to 25 u, melted the middle of the stack at 5000 K, held it at 3200 K for 4.5 ps, cooled it to 1400 K in 9 ps and then to 100 K, and relaxed it. r²SCAN at 500 eV (PAW, Γ point, dipole correction) then relaxed it for up to 12 steps, towards 0.12 eV/Å. Atoms tagged 0 stayed where the potentials put them, and those tagged 2 moved as one body. The undoped stacks' and crystalline oxides' values were calculated beforehand in the DFT code, with the same PAW files. A threshold shift is the vacuum step of a blank, which is the same stack with a layer of HfO₂, less this stack's.", "check_against_measurements": "This method missed its check: for six elements, differences between mean shifts were 0.32 V off, where 0.25 was allowed and predicting no change gives 0.44. That supports a large change's direction, and not its size. The other quantities are unchecked. No measured shift was compared for In. Measured with Sc alone, in other stacks: −0.05 V for a whole film of its oxide, with fixed charge taken out (Adachi et al., ECS Transactions 11(4), 157, 2007).", "limits": "There is no silicon channel, gate metal or fixed charge, and the layer was put at the interface by hand. The potentials have no explicit long-range electrostatics. PET-MAD's energies favour large dipoles more than r²SCAN's do, so it probably exaggerates differences between layers. The slab's free faces can set its gap. The melt's height is fixed by an assumed volume for each oxide, which the added thickness mostly repeats.", "note": "This is one small glass. Its step scatters from glass to glass by 0.6 to 1.2 V, depending on the layer, so only the mean of many is a prediction. A state's shares are as the DFT code divides it among the atoms, and another division would give other shares.", "zero_of_the_shifts": "The blank only adds HfO₂ to HfO₂, which should shift nothing, yet its vacuum step lies 0.26 ± 0.05 V from that of the stack with no layer, for an unknown cause. So the zero of these shifts is unsure by about that much, and those from the blank were mostly more negative than the measured ones. This layer's mean shift is negative from the blank and positive from the stack with no layer, so the calculation doesn't show which way it moves a threshold.", "threshold_shift_of_all_cells_V": {"mean": -0.08, "standard_error": 0.066, "cells": 127, "mean_from_the_stack_with_no_layer": 0.192}, "r2SCAN": {"vacuum_step_hafnia_less_silica_eV": -1.888, "slab_gap_eV": 3.968, "highest_filled_state_shares": {"Si": 0.04, "O": 0.93, "Hf": 0.01, "Sc": 0.0, "In": 0.01}, "lowest_empty_state_shares": {"Si": 0.03, "O": 0.5, "Hf": 0.25, "Sc": 0.03, "In": 0.18}, "threshold_shift_V": 1.267, "largest_force_left_eV_per_angstrom": 0.09, "dopants": {"In": {"effective_coordination_number": 5.27, "oxygen_bond_angstrom": 2.151, "share_of_its_oxygens_on_Si": 0.75, "share_of_its_oxygens_on_Hf": 0.45}, "Sc": {"effective_coordination_number": 4.66, "oxygen_bond_angstrom": 2.056, "share_of_its_oxygens_on_Si": 0.59, "share_of_its_oxygens_on_Hf": 0.53}}, "Si_O_Si_bridges": 35, "oxygens_on_one_Si": 26, "O_O_bonds": 0}, "structure_from_the_learned_potentials": {"cell_angstrom": [10.5, 10.5, 29.0], "elements": "Si O O Si Si O O O O Si O O O Si O Si O Si O O O O Si O Si Si Si Si O O Si O O O Si Si Si Si O O O O Si O O O Si O O O O O O O O Si O O O O O O O O O Si O Si O Si O Si O O O Hf O O Hf O Hf Hf Hf O O Hf Hf O Hf O O O Hf O Hf O O O O O Hf Hf O O Hf O Hf O O O O O O Hf Hf O O Hf O O O O O Hf O Hf O O O Hf O Hf O O O Hf Hf O O Hf O O O O O Sc O Sc O Sc O O O In O O O In In O In O Sc O", "tags": "01111010111010101101110001110011001101001000010100111111110111100010000121221121212121122221121111212221221111211112212212112222221221121211212111111111111111111111", "positions_angstrom": [[6.169, 8.598, 8.601], [9.841, 4.515, 12.429], [9.75, 2.984, 10.168], [9.758, 10.022, 11.108], [8.953, 2.42, 18.01], [3.147, 6.063, 6.842], [2.975, 4.983, 10.91], [7.966, 6.501, 6.098], [5.439, 8.163, 9.975], [0.001, 5.972, 12.586], [2.032, 1.507, 14.288], [3.481, 0.656, 8.262], [1.771, 9.078, 14.115], [1.668, 5.991, 7.532], [7.868, 6.872, 10.614], [1.436, 3.488, 6.233], [3.998, 10.314, 12.12], [6.041, 10.309, 15.949], [7.749, 8.847, 8.792], [7.553, 5.651, 14.803], [5.264, 1.108, 10.23], [2.894, 7.48, 11.58], [9.06, 3.06, 6.578], [9.16, 4.525, 7.223], [2.323, 1.757, 8.449], [10.251, 3.106, 11.734], [2.78, 3.385, 10.979], [2.172, 6.4, 10.616], [2.502, 4.258, 5.22], [5.231, 5.897, 5.442], [8.696, 7.772, 9.541], [0.74, 10.398, 11.566], [0.892, 1.212, 8.971], [1.892, 6.64, 9.012], [7.712, 6.604, 12.175], [0.891, 9.632, 15.41], [6.396, 6.218, 6.586], [6.946, 4.474, 13.873], [6.425, 4.864, 7.523], [9.197, 1.808, 7.612], [1.562, 2.648, 16.555], [5.918, 7.503, 7.442], [6.14, 3.351, 6.946], [2.119, 2.193, 6.897], [5.834, 2.175, 8.016], [2.883, 2.888, 9.446], [3.899, 4.96, 5.869], [10.492, 9.734, 18.206], [10.445, 3.09, 5.638], [4.702, 3.563, 6.197], [5.279, 5.973, 16.419], [3.044, 5.252, 15.389], [0.647, 6.266, 11.154], [1.367, 3.024, 11.665], [7.546, 3.075, 14.241], [4.827, 1.209, 11.755], [8.033, 7.833, 15.962], [9.137, 0.565, 10.01], [7.493, 2.953, 6.064], [3.783, 2.475, 11.88], [9.815, 2.062, 12.905], [9.82, 8.58, 10.357], [5.624, 8.721, 16.362], [9.209, 6.753, 8.43], [0.376, 6.528, 6.611], [5.028, 0.92, 8.68], [8.75, 9.927, 12.439], [9.854, 1.72, 9.094], [5.696, 10.062, 8.18], [9.309, 6.097, 6.981], [1.32, 4.409, 7.593], [4.585, 4.701, 15.6], [7.245, 10.144, 21.962], [9.091, 4.374, 20.234], [1.991, 2.408, 23.728], [5.495, 3.78, 22.253], [10.246, 0.136, 14.83], [4.487, 7.59, 13.923], [3.747, 6.363, 23.356], [0.612, 7.238, 18.465], [1.994, 3.778, 22.255], [2.622, 7.176, 14.398], [8.994, 9.03, 22.255], [4.726, 3.216, 16.217], [5.497, 5.218, 23.779], [7.166, 10.325, 19.623], [0.11, 5.619, 19.667], [7.243, 7.618, 21.771], [0.247, 6.365, 23.356], [0.242, 7.617, 21.771], [8.994, 7.659, 23.729], [3.616, 1.784, 18.137], [1.917, 8.811, 18.106], [5.496, 10.468, 23.778], [1.888, 3.009, 18.472], [6.783, 7.694, 12.971], [5.784, 6.429, 19.304], [10.398, 2.431, 18.845], [1.992, 7.658, 23.731], [6.455, 0.562, 17.348], [1.994, 9.029, 22.257], [7.246, 6.364, 23.355], [3.739, 7.617, 21.772], [9.0, 9.579, 20.28], [0.245, 1.115, 23.353], [0.244, 10.142, 21.965], [0.027, 0.45, 19.788], [5.413, 9.193, 20.116], [3.807, 9.629, 18.241], [8.528, 1.12, 18.928], [0.241, 2.366, 21.769], [1.962, 4.583, 20.212], [1.899, 1.416, 19.837], [7.316, 5.042, 19.582], [5.243, 8.141, 18.337], [8.994, 10.468, 23.779], [3.738, 2.366, 21.77], [6.261, 7.141, 15.073], [0.246, 4.894, 21.966], [1.995, 10.467, 23.779], [0.705, 4.756, 18.003], [5.492, 2.409, 23.724], [5.491, 4.08, 20.086], [3.951, 5.462, 19.82], [1.997, 5.216, 23.78], [3.745, 1.115, 23.354], [8.992, 2.409, 23.725], [3.745, 4.893, 21.965], [5.492, 7.659, 23.727], [8.995, 3.78, 22.253], [9.262, 2.304, 16.465], [7.245, 1.116, 23.352], [3.744, 10.142, 21.965], [1.939, 9.447, 20.079], [3.324, 7.091, 18.708], [5.494, 9.03, 22.254], [3.724, 0.444, 19.779], [7.24, 2.369, 21.768], [5.621, 1.214, 19.779], [9.146, 8.076, 17.668], [8.996, 5.218, 23.779], [8.717, 6.369, 18.756], [7.246, 4.895, 21.963], [3.426, 4.499, 18.182], [7.164, 5.09, 12.346], [2.236, 5.859, 17.232], [1.886, 10.261, 16.521], [0.197, 2.126, 15.06], [7.324, 8.724, 18.4], [3.195, 1.483, 15.954], [1.034, 6.154, 13.777], [10.429, 8.401, 15.903], [4.732, 0.458, 15.32], [7.889, 1.25, 13.388], [9.199, 6.958, 12.89], [5.308, 4.7, 14.132], [7.601, 3.457, 18.256], [5.643, 2.428, 17.981], [8.865, 8.855, 14.285], [7.281, 10.244, 14.854], [4.798, 8.299, 11.876], [6.072, 1.378, 12.65], [2.122, 0.2, 12.829], [2.431, 7.641, 16.322]]}, "structure_after_r2SCAN": {"cell_angstrom": [10.5, 10.5, 29.0], "elements": "Si O O Si Si O O O O Si O O O Si O Si O Si O O O O Si O Si Si Si Si O O Si O O O Si Si Si Si O O O O Si O O O Si O O O O O O O O Si O O O O O O O O O Si O Si O Si O Si O O O Hf O O Hf O Hf Hf Hf O O Hf Hf O Hf O O O Hf O Hf O O O O O Hf Hf O O Hf O Hf O O O O O O Hf Hf O O Hf O O O O O Hf O Hf O O O Hf O Hf O O O Hf Hf O O Hf O O O O O Sc O Sc O Sc O O O In O O O In In O In O Sc O", "tags": "01111010111010101101110001110011001101001000010100111111110111100010000121221121212121122221121111212221221111211112212212112222221221121211212111111111111111111111", "positions_angstrom": [[6.169, 8.598, 8.601], [9.717, 4.542, 12.376], [9.683, 3.02, 10.093], [9.686, 10.04, 11.066], [8.666, 2.378, 17.813], [3.147, 6.063, 6.842], [2.962, 4.98, 10.925], [7.966, 6.501, 6.098], [5.408, 8.143, 9.948], [-0.079, 5.976, 12.536], [1.823, 1.539, 14.151], [3.481, 0.656, 8.262], [1.666, 9.145, 13.92], [1.668, 5.991, 7.532], [7.831, 6.856, 10.561], [1.436, 3.488, 6.233], [4.042, 10.309, 12.126], [5.833, 10.337, 15.792], [7.749, 8.847, 8.792], [7.581, 5.714, 14.791], [5.258, 1.122, 10.231], [2.826, 7.462, 11.616], [9.06, 3.06, 6.578], [9.16, 4.525, 7.223], [2.323, 1.757, 8.449], [10.14, 3.153, 11.66], [2.689, 3.389, 10.955], [2.135, 6.382, 10.613], [2.502, 4.258, 5.22], [5.231, 5.897, 5.442], [8.689, 7.771, 9.529], [0.662, 10.443, 11.515], [0.892, 1.212, 8.971], [1.892, 6.64, 9.012], [7.673, 6.625, 12.123], [0.726, 9.671, 15.184], [6.396, 6.218, 6.586], [6.97, 4.532, 13.872], [6.425, 4.864, 7.523], [9.197, 1.808, 7.612], [1.331, 2.755, 16.324], [5.918, 7.503, 7.442], [6.14, 3.351, 6.946], [2.119, 2.193, 6.897], [5.834, 2.175, 8.016], [2.861, 2.914, 9.426], [3.899, 4.96, 5.869], [10.239, 9.796, 17.953], [10.445, 3.09, 5.638], [4.702, 3.563, 6.197], [5.172, 6.053, 16.418], [2.992, 5.327, 15.201], [0.604, 6.227, 11.112], [1.253, 3.107, 11.605], [7.592, 3.14, 14.214], [4.786, 1.237, 11.742], [7.868, 7.95, 15.831], [9.093, 0.573, 9.958], [7.493, 2.953, 6.064], [3.564, 2.34, 11.854], [9.686, 2.079, 12.776], [9.803, 8.579, 10.355], [5.407, 8.747, 16.124], [9.209, 6.753, 8.43], [0.376, 6.528, 6.611], [5.028, 0.92, 8.68], [8.602, 9.971, 12.32], [9.854, 1.72, 9.094], [5.696, 10.062, 8.18], [9.309, 6.097, 6.981], [1.32, 4.409, 7.593], [4.49, 4.78, 15.558], [6.932, 10.053, 21.659], [8.782, 4.332, 19.96], [1.678, 2.317, 23.425], [5.182, 3.689, 21.95], [10.053, 0.145, 14.617], [4.437, 7.581, 13.806], [3.434, 6.272, 23.052], [0.305, 7.256, 18.244], [1.682, 3.687, 21.952], [2.527, 7.258, 14.165], [8.681, 8.939, 21.952], [4.587, 3.277, 16.118], [5.185, 5.127, 23.476], [6.837, 10.261, 19.331], [-0.211, 5.614, 19.415], [6.931, 7.527, 21.468], [-0.066, 6.274, 23.052], [-0.071, 7.526, 21.468], [8.682, 7.568, 23.425], [3.334, 1.791, 17.947], [1.641, 8.796, 17.823], [5.184, 10.377, 23.475], [1.595, 3.0, 18.262], [6.763, 7.737, 12.913], [5.459, 6.4, 19.169], [10.124, 2.423, 18.609], [1.679, 7.567, 23.427], [6.222, 0.539, 17.235], [1.681, 8.938, 21.954], [6.934, 6.274, 23.051], [3.427, 7.526, 21.469], [8.705, 9.434, 19.938], [-0.068, 1.024, 23.05], [-0.068, 10.051, 21.662], [-0.284, 0.453, 19.56], [5.091, 9.112, 19.845], [3.544, 9.584, 17.964], [8.244, 1.144, 18.838], [-0.072, 2.275, 21.466], [1.658, 4.483, 19.941], [1.589, 1.338, 19.582], [7.033, 5.047, 19.31], [4.93, 8.05, 18.048], [8.682, 10.377, 23.476], [3.426, 2.275, 21.466], [6.169, 7.13, 14.968], [-0.066, 4.803, 21.662], [1.683, 10.376, 23.476], [0.391, 4.768, 17.766], [5.179, 2.318, 23.421], [5.19, 3.988, 19.735], [3.639, 5.442, 19.543], [1.685, 5.126, 23.477], [3.432, 1.024, 23.05], [8.679, 2.318, 23.421], [3.432, 4.802, 21.662], [5.18, 7.568, 23.424], [8.682, 3.689, 21.95], [9.007, 2.127, 16.295], [6.933, 1.025, 23.048], [3.431, 10.051, 21.662], [1.685, 9.356, 19.821], [3.003, 7.046, 18.46], [5.182, 8.939, 21.951], [3.413, 0.352, 19.533], [6.928, 2.278, 21.465], [5.297, 1.125, 19.609], [8.913, 8.151, 17.557], [8.683, 5.127, 23.476], [8.437, 6.383, 18.58], [6.933, 4.804, 21.66], [3.1, 4.515, 17.897], [7.108, 5.13, 12.332], [1.912, 5.831, 16.915], [1.678, 10.326, 16.314], [-0.032, 2.148, 14.904], [6.986, 8.634, 18.178], [2.992, 1.556, 15.795], [0.949, 6.125, 13.732], [10.306, 8.431, 15.738], [4.538, 0.535, 15.185], [7.777, 1.296, 13.332], [9.157, 7.0, 12.814], [5.342, 4.841, 14.157], [7.353, 3.447, 17.993], [5.366, 2.448, 17.918], [8.699, 8.9, 14.154], [7.086, 10.304, 14.717], [4.773, 8.312, 11.827], [5.969, 1.682, 12.632], [2.103, 0.323, 12.676], [2.265, 7.658, 16.099]]}, "run_times": ["melt and quench of 2 cells with the learned potential PET-MAD, 64 runs (164 atoms): 2,557 to 7,213 s each on 4 vCPUs (AMD EPYC, Intel Xeon).", "r²SCAN relaxation, 128 runs (164 atoms): 101 to 719 s each on 16 vCPUs (AMD EPYC, Intel Xeon).", "HSE06 single point, 4 runs (164 atoms): 594 to 761 s each on 16 vCPUs (AMD EPYC, Intel Xeon)."]}